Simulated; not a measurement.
{"formula": "La2Rh4SbAs3", "space_group": "P-4m2", "property": "Bader charges", "method": {"name": "r²SCAN, with Bader's analysis of the density", "program": "our DFT code", "known_error": "In our tests on over 100 crystals, our DFT code's and VASP's mean charges of an element differed by 0.01 e in the median, and by about 0.3 e at most, in perchlorates, where our DFT code's match a calculation with all the electrons."}, "notes": ["Sites are numbered by element in the order of the structure's list, and are given only where an element's atoms differ by 0.05 e or more.", "A Bader charge is not an oxidation state: in a salt it's usually smaller, and in an alloy it also counts how the atoms share the space.", "Our own script averages the atoms' charges, and gives any maximum of the density on a bond between two like atoms of a non-metal or metalloid to those atoms.", "Electrons between the atoms, as in an electride, count as an atom's unless the density has a maximum there.", "The values leave out spin–orbit coupling.", "The remaining notes are on the crystal's structure and ground state.", "The magnetic orders were compared without spin–orbit coupling, which is strong on Rh, and can change which is lowest."], "caution": "The crystal's structure or ground state is in some doubt; see the notes after the results.", "structure": {"cell": {"a": 4.37, "c": 10.169}, "sites": [["La", "2g", 0, 0.5, 0.2433], ["Rh", "1a", 0, 0, 0], ["Rh", "1b", 0.5, 0.5, 0], ["Rh", "2g", 0, 0.5, 0.6304], ["Sb", "1c", 0.5, 0.5, 0.5], ["As", "1d", 0, 0, 0.5], ["As", "2g", 0, 0.5, 0.8707]], "relaxed_in": "r²SCAN", "starting_structure": "a calculated one from the Alexandria database"}, "values": {"mean_charges_e": {"La": 1.59, "Rh": -0.58, "Sb": 0.23, "As": -0.36}, "charges_of_unlike_sites_e": {"Rh1": -0.41, "Rh2": -0.41, "Rh3": -0.76, "As1": -0.29, "As2": -0.4}, "mean_basin_volumes_Å3": {"La": 21.1, "Rh": 19.1, "Sb": 19.9, "As": 18.6}}, "ground_state": {"method": "r²SCAN", "program": "our DFT code", "energy_above_hull_meV_per_atom": 62, "magnetic_order": "ferromagnetic", "kind_of_order_is_decided_in_this_method": false}, "notes_on_the_results": {"notes": ["The remaining notes are on the crystal's structure and ground state.", "The magnetic order is undecided, since the lowest states are too close to rank with confidence. DFT often gives a metal weak moments that the real one lacks, so this one's may not be real."]}, "run_times": {"this_property": ["Our DFT code, r²SCAN single point with Bader charges (10 atoms, 512 k-points, spin-polarised): 43 s on 16 vCPUs (AMD EPYC)."]}}